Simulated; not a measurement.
{"material": "amorphous BeGeO₃ on GaN", "family": "amorphous insulators on GaN and silicon carbide", "design": {"channel": "GaN", "host": "Be", "guest": "Ge", "share": 0.5, "nitrogen": 0}, "what": "one periodic stack of amorphous BeGeO₃ and GaN(0001), with two interfaces", "formula": "Be27Ga120Ge27H18N120O90", "method": "Quenched from the melt with the learned potential PET-MAD, and partly relaxed in r²SCAN with the channel's inner planes held. The barriers use this stack's line-up, HSE06 edges for the channel, and dielectric-dependent PBE0 edges for the vibrating glass. The channel is two mirrored halves, whose backs are capped with hydrogen and face each other across a gap.", "check_against_measurements": {"summary": "Barriers for holes were compared with 18 photoemission values from three groups, mostly of simple oxides on GaN. A change of insulator within one group's values was 0.63 eV off, against 1.03 eV for predicting no change, but among the metal oxides alone it was hardly better than predicting no change. Barriers for electrons failed the same check (1.6 eV off, no better than no change), and oxynitrides, the interface's own dipole and the other properties are unchecked.", "properties": {"barrier for holes": {"bar": "missed, with an error in a change of 0.63 eV, where 0.5 was allowed and predicting no change gives 1.03", "least_change_taken_as_resolved": "0.65 eV"}}, "failed": {"barrier for electrons": "an error in a change of 1.63 eV, against a bar of 0.50 and 1.60 for predicting no change"}}, "known_limit": "Against 12 measured cases on GaN and SiC, ten of this method's conduction edges were within about 0.8 eV, as often high as low. MgO's was about 3 eV too low, and that of an oxide of Al and Ti 1.5 eV too high. So a change in the barrier for electrons between insulators was no better than predicting none.", "caveats": ["By our own rule, a cell is partly crystallised if its cations' strongest Bragg peak is over half a perfect crystal's. Glassy ones have 0.15 to 0.4 of it, and some lie between.", "The hybrid's gaps of these glasses can miss those of real films by about 2 eV either way. Silica's is 9.9 eV against a measured 8.9 (Afanas'ev and Stesmans, 2000), and MgO's barriers on GaN are 2.3 eV for holes and 0.1 for electrons, against a measured 1.2 and 2.8 (Supardan and colleagues, 2019)."], "quench_ps": 13.8, "partly_crystallised": false, "strongest_bragg_peak_of_the_cations": 0.161, "barriers_ev": {"electrons": 1.712, "holes": 1.972}, "r2scan_gap_at_one_k_point_ev": 2.414, "largest_force_left_ev_angstrom": 0.084, "structure_from_learned_potential": {"lattice_angstrom": [[9.567, 5.524, 0.0], [-9.567, 5.524, 0.0], [0.0, 0.0, 49.567]], "sites_fractional": [["Ga", 0.0016, 0.4976, 0.5652], ["Ga", 0.1671, 0.83, 0.565], ["Ga", 0.9987, 0.0058, 0.5661], ["Ga", 0.1755, 0.3321, 0.5638], ["Ga", 0.3453, 0.6576, 0.5663], ["Ga", 0.3289, 0.1565, 0.5687], ["Ga", 0.4987, 0.5123, 0.5686], ["Ga", 0.672, 0.8321, 0.566], ["Ga", 0.4984, 0.9963, 0.5647], ["Ga", 0.6629, 0.3334, 0.5649], ["Ga", 0.8353, 0.6672, 0.5661], ["Ga", 0.8301, 0.1632, 0.564], ["N", 0.1734, 0.6636, 0.5543], ["N", 0.3317, 0.9956, 0.5529], ["N", 0.1694, 0.1616, 0.5526], ["N", 0.3325, 0.4938, 0.5496], ["N", 0.5042, 0.8323, 0.5536], ["N", 0.4927, 0.331, 0.5557], ["N", 0.6702, 0.6674, 0.5525], ["N", 0.8319, 0.9995, 0.5517], ["N", 0.6647, 0.168, 0.5522], ["N", 0.8339, 0.4995, 0.5535], ["N", 0.0009, 0.836, 0.5539], ["N", 0.0016, 0.3305, 0.554], ["Ga", 0.1687, 0.6663, 0.5141], ["Ga", 0.3331, 0.0005, 0.5136], ["Ga", 0.1676, 0.1656, 0.5137], ["Ga", 0.334, 0.4995, 0.5122], ["Ga", 0.5008, 0.8328, 0.5139], ["Ga", 0.4972, 0.3333, 0.5152], ["Ga", 0.6664, 0.6663, 0.5138], ["Ga", 0.8329, 0.9992, 0.5131], ["Ga", 0.6662, 0.167, 0.5132], ["Ga", 0.833, 0.5002, 0.5136], ["Ga", 0.9997, 0.8341, 0.514], ["Ga", 0.0007, 0.3329, 0.5137], ["N", 0.0, 0.5, 0.5007], ["N", 0.1667, 0.8333, 0.5007], ["N", 0.0, 0.0, 0.5007], ["N", 0.1667, 0.3333, 0.5007], ["N", 0.3333, 0.6667, 0.5007], ["N", 0.3333, 0.1667, 0.5007], ["N", 0.5, 0.5, 0.5007], ["N", 0.6667, 0.8333, 0.5007], ["N", 0.5, 0.0, 0.5007], ["N", 0.6667, 0.3333, 0.5007], ["N", 0.8333, 0.6667, 0.5007], ["N", 0.8333, 0.1667, 0.5007], ["Ga", 0.0, 0.5, 0.4613], ["Ga", 0.1667, 0.8333, 0.4613], ["Ga", 0.0, 0.0, 0.4613], ["Ga", 0.1667, 0.3333, 0.4613], ["Ga", 0.3333, 0.6667, 0.4613], ["Ga", 0.3333, 0.1667, 0.4613], ["Ga", 0.5, 0.5, 0.4613], ["Ga", 0.6667, 0.8333, 0.4613], ["Ga", 0.5, 0.0, 0.4613], ["Ga", 0.6667, 0.3333, 0.4613], ["Ga", 0.8333, 0.6667, 0.4613], ["Ga", 0.8333, 0.1667, 0.4613], ["N", 0.1667, 0.6667, 0.4483], ["N", 0.3333, 1.0, 0.4483], ["N", 0.1667, 0.1667, 0.4483], ["N", 0.3333, 0.5, 0.4483], ["N", 0.5, 0.8333, 0.4483], ["N", 0.5, 0.3333, 0.4483], ["N", 0.6667, 0.6667, 0.4483], ["N", 0.8333, 1.0, 0.4483], ["N", 0.6667, 0.1667, 0.4483], ["N", 0.8333, 0.5, 0.4483], ["N", 0.0, 0.8333, 0.4483], ["N", 1.0, 0.3333, 0.4483], ["Ga", 0.1667, 0.6667, 0.4089], ["Ga", 0.3333, 1.0, 0.4089], ["Ga", 0.1667, 0.1667, 0.4089], ["Ga", 0.3333, 0.5, 0.4089], ["Ga", 0.5, 0.8333, 0.4089], ["Ga", 0.5, 0.3333, 0.4089], ["Ga", 0.6667, 0.6667, 0.4089], ["Ga", 0.8333, 1.0, 0.4089], ["Ga", 0.6667, 0.1667, 0.4089], ["Ga", 0.8333, 0.5, 0.4089], ["Ga", 0.0, 0.8333, 0.4089], ["Ga", 1.0, 0.3333, 0.4089], ["N", 0.0, 0.5, 0.3959], ["N", 0.1667, 0.8333, 0.3959], ["N", 0.0, 0.0, 0.3959], ["N", 0.1667, 0.3333, 0.3959], ["N", 0.3333, 0.6667, 0.3959], ["N", 0.3333, 0.1667, 0.3959], ["N", 0.5, 0.5, 0.3959], ["N", 0.6667, 0.8333, 0.3959], ["N", 0.5, 0.0, 0.3959], ["N", 0.6667, 0.3333, 0.3959], ["N", 0.8333, 0.6667, 0.3959], ["N", 0.8333, 0.1667, 0.3959], ["Ga", 0.0, 0.5, 0.3565], ["Ga", 0.1667, 0.8333, 0.3565], ["Ga", 0.0, 0.0, 0.3565], ["Ga", 0.1667, 0.3333, 0.3565], ["Ga", 0.3333, 0.6667, 0.3565], ["Ga", 0.3333, 0.1667, 0.3565], ["Ga", 0.5, 0.5, 0.3565], ["Ga", 0.6667, 0.8333, 0.3565], ["Ga", 0.5, 0.0, 0.3565], ["Ga", 0.6667, 0.3333, 0.3565], ["Ga", 0.8333, 0.6667, 0.3565], ["Ga", 0.8333, 0.1667, 0.3565], ["N", 0.1667, 0.6667, 0.3435], ["N", 0.3333, 1.0, 0.3435], ["N", 0.1667, 0.1667, 0.3435], ["N", 0.3333, 0.5, 0.3435], ["N", 0.5, 0.8333, 0.3435], ["N", 0.5, 0.3333, 0.3435], ["N", 0.6667, 0.6667, 0.3435], ["N", 0.8333, 1.0, 0.3435], ["N", 0.6667, 0.1667, 0.3435], ["N", 0.8333, 0.5, 0.3435], ["N", 0.0, 0.8333, 0.3435], ["N", 1.0, 0.3333, 0.3435], ["H", 0.3333, 1.0, 0.323], ["H", 0.1667, 0.1667, 0.323], ["H", 0.3333, 0.5, 0.323], ["H", 0.5, 0.8333, 0.323], ["H", 0.6667, 0.6667, 0.323], ["H", 0.6667, 0.1667, 0.323], ["H", 0.8333, 0.5, 0.323], ["H", 0.0, 0.8333, 0.323], ["H", 1.0, 0.3333, 0.323], ["Ga", 0.0042, 0.5054, 0.001], ["Ga", 0.1669, 0.8347, 0.0014], ["Ga", 0.0022, 0.0044, 0.999], ["Ga", 0.1694, 0.3356, 0.001], ["Ga", 0.335, 0.6621, 0.9983], ["Ga", 0.3414, 0.1727, 0.0006], ["Ga", 0.4945, 0.4935, 0.9995], ["Ga", 0.6677, 0.8386, 0.9992], ["Ga", 0.4984, 0.9964, 0.0023], ["Ga", 0.6769, 0.3349, 0.0019], ["Ga", 0.833, 0.6627, 0.999], ["Ga", 0.8369, 0.17, 0.0011], ["N", 0.1732, 0.6706, 0.0127], ["N", 0.3342, 0.0019, 0.0137], ["N", 0.1718, 0.1685, 0.0126], ["N", 0.3335, 0.499, 0.014], ["N", 0.4981, 0.8295, 0.013], ["N", 0.5087, 0.335, 0.0135], ["N", 0.6648, 0.6666, 0.0104], ["N", 0.8361, 0.0026, 0.0131], ["N", 0.667, 0.1623, 0.0132], ["N", 0.8383, 0.5039, 0.015], ["N", 0.9974, 0.8346, 0.0119], ["N", 0.0034, 0.3369, 0.0138], ["Ga", 0.1682, 0.6669, 0.0521], ["Ga", 0.3333, 0.0004, 0.0528], ["Ga", 0.1672, 0.1668, 0.0521], ["Ga", 0.3334, 0.5002, 0.0526], ["Ga", 0.4993, 0.8316, 0.0523], ["Ga", 0.5012, 0.3339, 0.0525], ["Ga", 0.6664, 0.6664, 0.0512], ["Ga", 0.8338, 0.0002, 0.0523], ["Ga", 0.667, 0.1663, 0.0528], ["Ga", 0.8344, 0.5011, 0.0531], ["Ga", 0.9989, 0.8333, 0.0518], ["Ga", 0.0008, 0.3342, 0.0527], ["N", 0.0, 0.5, 0.0653], ["N", 0.1667, 0.8333, 0.0653], ["N", 0.0, 0.0, 0.0653], ["N", 0.1667, 0.3333, 0.0653], ["N", 0.3333, 0.6667, 0.0653], ["N", 0.3333, 0.1667, 0.0653], ["N", 0.5, 0.5, 0.0653], ["N", 0.6667, 0.8333, 0.0653], ["N", 0.5, 0.0, 0.0653], ["N", 0.6667, 0.3333, 0.0653], ["N", 0.8333, 0.6667, 0.0653], ["N", 0.8333, 0.1667, 0.0653], ["Ga", 0.0, 0.5, 0.1048], ["Ga", 0.1667, 0.8333, 0.1048], ["Ga", 0.0, 0.0, 0.1048], ["Ga", 0.1667, 0.3333, 0.1048], ["Ga", 0.3333, 0.6667, 0.1048], ["Ga", 0.3333, 0.1667, 0.1048], ["Ga", 0.5, 0.5, 0.1048], ["Ga", 0.6667, 0.8333, 0.1048], ["Ga", 0.5, 0.0, 0.1048], ["Ga", 0.6667, 0.3333, 0.1048], ["Ga", 0.8333, 0.6667, 0.1048], ["Ga", 0.8333, 0.1667, 0.1048], ["N", 0.1667, 0.6667, 0.1177], ["N", 0.3333, 1.0, 0.1177], ["N", 0.1667, 0.1667, 0.1177], ["N", 0.3333, 0.5, 0.1177], ["N", 0.5, 0.8333, 0.1177], ["N", 0.5, 0.3333, 0.1177], ["N", 0.6667, 0.6667, 0.1177], ["N", 0.8333, 1.0, 0.1177], ["N", 0.6667, 0.1667, 0.1177], ["N", 0.8333, 0.5, 0.1177], ["N", 0.0, 0.8333, 0.1177], ["N", 1.0, 0.3333, 0.1177], ["Ga", 0.1667, 0.6667, 0.1572], ["Ga", 0.3333, 1.0, 0.1572], ["Ga", 0.1667, 0.1667, 0.1572], ["Ga", 0.3333, 0.5, 0.1572], ["Ga", 0.5, 0.8333, 0.1572], ["Ga", 0.5, 0.3333, 0.1572], ["Ga", 0.6667, 0.6667, 0.1572], ["Ga", 0.8333, 1.0, 0.1572], ["Ga", 0.6667, 0.1667, 0.1572], ["Ga", 0.8333, 0.5, 0.1572], ["Ga", 0.0, 0.8333, 0.1572], ["Ga", 1.0, 0.3333, 0.1572], ["N", 0.0, 0.5, 0.1701], ["N", 0.1667, 0.8333, 0.1701], ["N", 0.0, 0.0, 0.1701], ["N", 0.1667, 0.3333, 0.1701], ["N", 0.3333, 0.6667, 0.1701], ["N", 0.3333, 0.1667, 0.1701], ["N", 0.5, 0.5, 0.1701], ["N", 0.6667, 0.8333, 0.1701], ["N", 0.5, 0.0, 0.1701], ["N", 0.6667, 0.3333, 0.1701], ["N", 0.8333, 0.6667, 0.1701], ["N", 0.8333, 0.1667, 0.1701], ["Ga", 0.0, 0.5, 0.2096], ["Ga", 0.1667, 0.8333, 0.2096], ["Ga", 0.0, 0.0, 0.2096], ["Ga", 0.1667, 0.3333, 0.2096], ["Ga", 0.3333, 0.6667, 0.2096], ["Ga", 0.3333, 0.1667, 0.2096], ["Ga", 0.5, 0.5, 0.2096], ["Ga", 0.6667, 0.8333, 0.2096], ["Ga", 0.5, 0.0, 0.2096], ["Ga", 0.6667, 0.3333, 0.2096], ["Ga", 0.8333, 0.6667, 0.2096], ["Ga", 0.8333, 0.1667, 0.2096], ["N", 0.1667, 0.6667, 0.2225], ["N", 0.3333, 1.0, 0.2225], ["N", 0.1667, 0.1667, 0.2225], ["N", 0.3333, 0.5, 0.2225], ["N", 0.5, 0.8333, 0.2225], ["N", 0.5, 0.3333, 0.2225], ["N", 0.6667, 0.6667, 0.2225], ["N", 0.8333, 1.0, 0.2225], ["N", 0.6667, 0.1667, 0.2225], ["N", 0.8333, 0.5, 0.2225], ["N", 0.0, 0.8333, 0.2225], ["N", 1.0, 0.3333, 0.2225], ["H", 0.3333, 1.0, 0.2431], ["H", 0.1667, 0.1667, 0.2431], ["H", 0.3333, 0.5, 0.2431], ["H", 0.5, 0.8333, 0.2431], ["H", 0.6667, 0.6667, 0.2431], ["H", 0.6667, 0.1667, 0.2431], ["H", 0.8333, 0.5, 0.2431], ["H", 0.0, 0.8333, 0.2431], ["H", 1.0, 0.3333, 0.2431], ["Ge", 0.3705, 0.1502, 0.8974], ["O", 0.5247, 0.1066, 0.6953], ["O", 0.4253, 0.4203, 0.966], ["O", 0.0855, 0.8077, 0.7487], ["Ge", 0.0557, 0.4883, 0.6328], ["Ge", 0.1887, 0.7363, 0.6734], ["O", 0.3469, 0.6191, 0.963], ["O", 0.0438, 0.6496, 0.6963], ["Be", 0.2999, 0.6718, 0.7115], ["O", 0.7276, 0.3517, 0.9664], ["Be", 0.5379, 0.4661, 0.7709], ["O", 0.5369, 0.962, 0.7412], ["Be", 0.0808, 0.4538, 0.8553], ["O", 0.4319, 0.9364, 0.8285], ["O", 0.3329, 0.0688, 0.7325], ["O", 0.7673, 0.4975, 0.8854], ["O", 0.4431, 0.4617, 0.7477], ["O", 0.7579, 0.7722, 0.651], ["O", 0.5625, 0.6378, 0.6889], ["O", 0.5337, 0.4718, 0.8841], ["Be", 0.3254, 0.4879, 0.615], ["Ge", 0.31, 0.2683, 0.7999], ["Be", 0.7178, 0.6378, 0.8058], ["Be", 0.7209, 0.4757, 0.9525], ["Ge", 0.7392, 0.8508, 0.8453], ["O", 0.9584, 0.3364, 0.6501], ["O", 0.6099, 0.527, 0.5998], ["O", 0.6595, 0.0832, 0.9253], ["O", 0.4719, 0.7957, 0.9203], ["O", 0.2909, 0.1049, 0.6064], ["O", 0.9585, 0.1755, 0.9156], ["O", 0.9998, 0.5184, 0.9641], ["O", 0.0113, 0.2905, 0.8544], ["O", 0.0372, 0.0452, 0.7365], ["O", 0.6591, 0.3118, 0.6038], ["Ge", 0.537, 0.4939, 0.6693], ["O", 0.4618, 0.9653, 0.964], ["O", 0.69, 0.5552, 0.8315], ["Be", 0.6365, 0.2104, 0.8671], ["O", 0.0363, 0.5378, 0.8719], ["Ge", 0.9792, 0.7238, 0.7187], ["O", 0.5533, 0.2373, 0.8901], ["O", 0.735, 0.8406, 0.6018], ["O", 0.7675, 0.7587, 0.8708], ["O", 0.5582, 0.7749, 0.8419], ["O", 0.8269, 0.0363, 0.6447], ["Be", 0.1464, 0.3247, 0.84], ["O", 0.4929, 0.01, 0.6017], ["O", 0.6034, 0.4165, 0.9322], ["Ge", 0.6868, 0.5769, 0.8653], ["O", 0.8103, 0.6351, 0.7279], ["Ge", 0.0063, 0.1879, 0.95], ["O", 0.263, 0.4171, 0.7896], ["O", 0.6653, 0.5088, 0.6449], ["O", 0.5332, 0.1096, 0.7827], ["O", 0.0567, 0.9013, 0.7036], ["O", 0.3089, 0.1287, 0.673], ["Ge", 0.9358, 0.5302, 0.8981], ["O", 0.9998, 0.6628, 0.9204], ["O", 0.834, 0.0257, 0.8462], ["Ge", 0.2278, 0.9502, 0.626], ["O", 0.1489, 0.8077, 0.6028], ["Be", 0.4495, 0.324, 0.9453], ["O", 0.6792, 0.899, 0.9642], ["O", 0.2171, 0.2424, 0.8314], ["O", 0.1692, 0.8495, 0.9639], ["Ge", 0.1487, 0.0975, 0.6638], ["O", 0.6855, 0.5921, 0.7767], ["Ge", 0.5733, 0.9241, 0.9422], ["Be", 0.5691, 0.0098, 0.7701], ["Be", 0.6156, 0.3972, 0.9016], ["O", 0.0342, 0.114, 0.6871], ["O", 0.2105, 0.4857, 0.8374], ["Be", 0.453, 0.2075, 0.6854], ["O", 0.2918, 0.6029, 0.7373], ["O", 0.9929, 0.0734, 0.6003], ["O", 0.6237, 0.9265, 0.7905], ["Be", 0.2801, 0.5352, 0.8103], ["Ge", 0.6516, 0.0755, 0.6768], ["O", 0.1195, 0.3234, 0.7447], ["Ge", 0.7789, 0.9165, 0.7833], ["Ge", 0.4881, 0.1088, 0.8157], ["O", 0.2244, 0.3401, 0.5999], ["O", 0.334, 0.1211, 0.8181], ["O", 0.306, 0.8206, 0.7065], ["O", 0.054, 0.6388, 0.6455], ["Ge", 0.6827, 0.8107, 0.6788], ["O", 0.2929, 0.8831, 0.6521], ["O", 0.8209, 0.168, 0.6896], ["O", 0.877, 0.2243, 0.9641], ["Ge", 0.2927, 0.4658, 0.7533], ["Be", 0.4126, 0.435, 0.9053], ["Be", 0.8718, 0.3702, 0.9552], ["O", 0.5218, 0.3612, 0.6889], ["O", 0.12, 0.218, 0.6446], ["Ge", 0.4243, 0.9828, 0.7212], ["Be", 0.1225, 0.1996, 0.6135], ["Be", 0.9563, 0.9808, 0.7069], ["O", 0.3723, 0.1603, 0.9633], ["O", 0.002, 0.0407, 0.9625], ["Be", 0.2627, 0.1391, 0.8433], ["O", 0.1605, 0.3351, 0.9623], ["O", 0.4833, 0.3628, 0.7941], ["Be", 0.3182, 0.4624, 0.9526], ["Be", 0.8392, 0.011, 0.6142], ["O", 0.7652, 0.1897, 0.8758], ["O", 0.8028, 0.8945, 0.7029], ["O", 0.2317, 0.5429, 0.6304], ["O", 0.988, 0.5166, 0.6026], ["Ge", 0.3203, 0.99, 0.9508], ["O", 0.1908, 0.1445, 0.7765], ["Ge", 0.1532, 0.9768, 0.736], ["O", 0.9078, 0.0971, 0.782], ["O", 0.782, 0.8109, 0.8116], ["Be", 0.3895, 0.6526, 0.9323], ["O", 0.7851, 0.1293, 0.6008], ["O", 0.399, 0.4898, 0.6486], ["O", 0.6353, 0.1627, 0.6487], ["O", 0.4262, 0.6092, 0.5949], ["O", 0.2585, 0.0943, 0.8712], ["O", 0.8352, 0.628, 0.9624], ["O", 0.6149, 0.2177, 0.8379], ["Ge", 0.0585, 0.1676, 0.7618], ["Be", 0.7555, 0.6852, 0.7519], ["O", 0.3552, 0.2772, 0.9168], ["Ge", 0.646, 0.1472, 0.6145], ["O", 0.5779, 0.8928, 0.6752], ["Be", 0.868, 0.1666, 0.8562], ["Be", 0.3125, 0.5591, 0.6574], ["Be", 0.9794, 0.64, 0.9507], ["O", 0.2643, 0.6232, 0.6799], ["Ge", 0.4828, 0.8234, 0.8159], ["Ge", 0.9432, 0.1777, 0.6637], ["Ge", 0.8129, 0.197, 0.9096], ["Be", 0.6361, 0.4266, 0.6182], ["O", 0.7872, 0.8365, 0.7552], ["O", 0.3637, 0.6806, 0.7988], ["O", 0.0856, 0.9473, 0.6435], ["O", 0.8683, 0.3715, 0.9202], ["O", 0.3307, 0.0005, 0.9163], ["O", 0.8739, 0.6851, 0.6052], ["Be", 0.0086, 0.6728, 0.615], ["O", 0.3543, 0.5087, 0.9214], ["Ge", 0.7259, 0.6887, 0.6201]]}, "structure_after_r2scan": {"lattice_angstrom": [[9.567, 5.524, 0.0], [-9.567, 5.524, 0.0], [0.0, 0.0, 49.567]], "sites_fractional": [["Ga", 0.0001, 0.4984, 0.5653], ["Ga", 0.1659, 0.8306, 0.5653], ["Ga", 0.9971, 0.0063, 0.5662], ["Ga", 0.174, 0.3327, 0.5637], ["Ga", 0.3437, 0.6582, 0.5664], ["Ga", 0.3275, 0.1565, 0.5688], ["Ga", 0.4972, 0.5125, 0.5685], ["Ga", 0.6703, 0.8327, 0.5659], ["Ga", 0.4969, 0.9964, 0.5646], ["Ga", 0.6615, 0.334, 0.565], ["Ga", 0.8335, 0.6677, 0.5664], ["Ga", 0.8287, 0.1638, 0.5642], ["N", 0.1723, 0.6643, 0.5544], ["N", 0.3304, 0.9959, 0.5529], ["N", 0.1683, 0.1621, 0.5527], ["N", 0.3319, 0.4946, 0.5496], ["N", 0.5028, 0.8324, 0.5536], ["N", 0.4915, 0.3313, 0.5556], ["N", 0.6689, 0.668, 0.5525], ["N", 0.8307, 0.0003, 0.5517], ["N", 0.6633, 0.1684, 0.5522], ["N", 0.8327, 0.5003, 0.5535], ["N", 0.9997, 0.8363, 0.554], ["N", 0.0002, 0.3313, 0.554], ["Ga", 0.1687, 0.6666, 0.5142], ["Ga", 0.3329, 0.0004, 0.5137], ["Ga", 0.1676, 0.1657, 0.5137], ["Ga", 0.3339, 0.4996, 0.5122], ["Ga", 0.5007, 0.8329, 0.5139], ["Ga", 0.497, 0.3332, 0.5152], ["Ga", 0.6664, 0.6664, 0.5138], ["Ga", 0.8328, 0.9993, 0.5131], ["Ga", 0.6661, 0.1671, 0.5132], ["Ga", 0.8328, 0.5003, 0.5137], ["Ga", 0.9995, 0.8342, 0.5141], ["Ga", 0.0005, 0.3331, 0.5138], ["N", 0.0, 0.5, 0.5007], ["N", 0.1667, 0.8333, 0.5007], ["N", 0.0, 0.0, 0.5007], ["N", 0.1667, 0.3333, 0.5007], ["N", 0.3333, 0.6667, 0.5007], ["N", 0.3333, 0.1667, 0.5007], ["N", 0.5, 0.5, 0.5007], ["N", 0.6667, 0.8333, 0.5007], ["N", 0.5, 0.0, 0.5007], ["N", 0.6667, 0.3333, 0.5007], ["N", 0.8333, 0.6667, 0.5007], ["N", 0.8333, 0.1667, 0.5007], ["Ga", 0.0, 0.5, 0.4613], ["Ga", 0.1667, 0.8333, 0.4613], ["Ga", 0.0, 0.0, 0.4613], ["Ga", 0.1667, 0.3333, 0.4613], ["Ga", 0.3333, 0.6667, 0.4613], ["Ga", 0.3333, 0.1667, 0.4613], ["Ga", 0.5, 0.5, 0.4613], ["Ga", 0.6667, 0.8333, 0.4613], ["Ga", 0.5, 0.0, 0.4613], ["Ga", 0.6667, 0.3333, 0.4613], ["Ga", 0.8333, 0.6667, 0.4613], ["Ga", 0.8333, 0.1667, 0.4613], ["N", 0.1667, 0.6667, 0.4483], ["N", 0.3333, 1.0, 0.4483], ["N", 0.1667, 0.1667, 0.4483], ["N", 0.3333, 0.5, 0.4483], ["N", 0.5, 0.8333, 0.4483], ["N", 0.5, 0.3333, 0.4483], ["N", 0.6667, 0.6667, 0.4483], ["N", 0.8333, 1.0, 0.4483], ["N", 0.6667, 0.1667, 0.4483], ["N", 0.8333, 0.5, 0.4483], ["N", 0.0, 0.8333, 0.4483], ["N", 1.0, 0.3333, 0.4483], ["Ga", 0.1667, 0.6667, 0.4089], ["Ga", 0.3333, 1.0, 0.4089], ["Ga", 0.1667, 0.1667, 0.4089], ["Ga", 0.3333, 0.5, 0.4089], ["Ga", 0.5, 0.8333, 0.4089], ["Ga", 0.5, 0.3333, 0.4089], ["Ga", 0.6667, 0.6667, 0.4089], ["Ga", 0.8333, 1.0, 0.4089], ["Ga", 0.6667, 0.1667, 0.4089], ["Ga", 0.8333, 0.5, 0.4089], ["Ga", 0.0, 0.8333, 0.4089], ["Ga", 1.0, 0.3333, 0.4089], ["N", 0.0, 0.5, 0.3959], ["N", 0.1667, 0.8333, 0.3959], ["N", 0.0, 0.0, 0.3959], ["N", 0.1667, 0.3333, 0.3959], ["N", 0.3333, 0.6667, 0.3959], ["N", 0.3333, 0.1667, 0.3959], ["N", 0.5, 0.5, 0.3959], ["N", 0.6667, 0.8333, 0.3959], ["N", 0.5, 0.0, 0.3959], ["N", 0.6667, 0.3333, 0.3959], ["N", 0.8333, 0.6667, 0.3959], ["N", 0.8333, 0.1667, 0.3959], ["Ga", 0.0, 0.5, 0.3565], ["Ga", 0.1667, 0.8333, 0.3565], ["Ga", 0.0, 0.0, 0.3565], ["Ga", 0.1667, 0.3333, 0.3565], ["Ga", 0.3333, 0.6667, 0.3565], ["Ga", 0.3333, 0.1667, 0.3565], ["Ga", 0.5, 0.5, 0.3565], ["Ga", 0.6667, 0.8333, 0.3565], ["Ga", 0.5, 0.0, 0.3565], ["Ga", 0.6667, 0.3333, 0.3565], ["Ga", 0.8333, 0.6667, 0.3565], ["Ga", 0.8333, 0.1667, 0.3565], ["N", 0.1667, 0.6667, 0.3435], ["N", 0.3333, 1.0, 0.3435], ["N", 0.1667, 0.1667, 0.3435], ["N", 0.3333, 0.5, 0.3435], ["N", 0.5, 0.8333, 0.3435], ["N", 0.5, 0.3333, 0.3435], ["N", 0.6667, 0.6667, 0.3435], ["N", 0.8333, 1.0, 0.3435], ["N", 0.6667, 0.1667, 0.3435], ["N", 0.8333, 0.5, 0.3435], ["N", 0.0, 0.8333, 0.3435], ["N", 1.0, 0.3333, 0.3435], ["H", 0.3333, 1.0, 0.323], ["H", 0.1667, 0.1667, 0.323], ["H", 0.3333, 0.5, 0.323], ["H", 0.5, 0.8333, 0.323], ["H", 0.6667, 0.6667, 0.323], ["H", 0.6667, 0.1667, 0.323], ["H", 0.8333, 0.5, 0.323], ["H", 0.0, 0.8333, 0.323], ["H", 1.0, 0.3333, 0.323], ["Ga", 0.003, 0.5061, 0.0009], ["Ga", 0.166, 0.8361, 0.0013], ["Ga", 0.0011, 0.0052, 0.9989], ["Ga", 0.168, 0.336, 0.0009], ["Ga", 0.3339, 0.6632, 0.9985], ["Ga", 0.3403, 0.1737, 0.0007], ["Ga", 0.4928, 0.4945, 0.9995], ["Ga", 0.6667, 0.8401, 0.9991], ["Ga", 0.4971, 0.997, 0.0023], ["Ga", 0.6753, 0.3358, 0.0018], ["Ga", 0.831, 0.6631, 0.999], ["Ga", 0.8354, 0.1708, 0.0009], ["N", 0.172, 0.6716, 0.0126], ["N", 0.3335, 0.0031, 0.0137], ["N", 0.1708, 0.1692, 0.0125], ["N", 0.3319, 0.4995, 0.014], ["N", 0.4973, 0.8306, 0.0131], ["N", 0.5074, 0.3362, 0.0134], ["N", 0.6634, 0.6678, 0.0104], ["N", 0.8353, 0.0037, 0.013], ["N", 0.6659, 0.1631, 0.0131], ["N", 0.8374, 0.5046, 0.015], ["N", 0.9962, 0.8352, 0.0118], ["N", 0.0024, 0.3377, 0.0137], ["Ga", 0.168, 0.667, 0.0521], ["Ga", 0.3332, 0.0006, 0.0528], ["Ga", 0.1671, 0.167, 0.0521], ["Ga", 0.3331, 0.5001, 0.0526], ["Ga", 0.4993, 0.8318, 0.0523], ["Ga", 0.5012, 0.3341, 0.0525], ["Ga", 0.6661, 0.6667, 0.0512], ["Ga", 0.8337, 0.0004, 0.0522], ["Ga", 0.6669, 0.1663, 0.0527], ["Ga", 0.8343, 0.5012, 0.0531], ["Ga", 0.9987, 0.8334, 0.0518], ["Ga", 0.0007, 0.3344, 0.0526], ["N", 0.0, 0.5, 0.0653], ["N", 0.1667, 0.8333, 0.0653], ["N", 0.0, 0.0, 0.0653], ["N", 0.1667, 0.3333, 0.0653], ["N", 0.3333, 0.6667, 0.0653], ["N", 0.3333, 0.1667, 0.0653], ["N", 0.5, 0.5, 0.0653], ["N", 0.6667, 0.8333, 0.0653], ["N", 0.5, 0.0, 0.0653], ["N", 0.6667, 0.3333, 0.0653], ["N", 0.8333, 0.6667, 0.0653], ["N", 0.8333, 0.1667, 0.0653], ["Ga", 0.0, 0.5, 0.1048], ["Ga", 0.1667, 0.8333, 0.1048], ["Ga", 0.0, 0.0, 0.1048], ["Ga", 0.1667, 0.3333, 0.1048], ["Ga", 0.3333, 0.6667, 0.1048], ["Ga", 0.3333, 0.1667, 0.1048], ["Ga", 0.5, 0.5, 0.1048], ["Ga", 0.6667, 0.8333, 0.1048], ["Ga", 0.5, 0.0, 0.1048], ["Ga", 0.6667, 0.3333, 0.1048], ["Ga", 0.8333, 0.6667, 0.1048], ["Ga", 0.8333, 0.1667, 0.1048], ["N", 0.1667, 0.6667, 0.1177], ["N", 0.3333, 1.0, 0.1177], ["N", 0.1667, 0.1667, 0.1177], ["N", 0.3333, 0.5, 0.1177], ["N", 0.5, 0.8333, 0.1177], ["N", 0.5, 0.3333, 0.1177], ["N", 0.6667, 0.6667, 0.1177], ["N", 0.8333, 1.0, 0.1177], ["N", 0.6667, 0.1667, 0.1177], ["N", 0.8333, 0.5, 0.1177], ["N", 0.0, 0.8333, 0.1177], ["N", 1.0, 0.3333, 0.1177], ["Ga", 0.1667, 0.6667, 0.1572], ["Ga", 0.3333, 1.0, 0.1572], ["Ga", 0.1667, 0.1667, 0.1572], ["Ga", 0.3333, 0.5, 0.1572], ["Ga", 0.5, 0.8333, 0.1572], ["Ga", 0.5, 0.3333, 0.1572], ["Ga", 0.6667, 0.6667, 0.1572], ["Ga", 0.8333, 1.0, 0.1572], ["Ga", 0.6667, 0.1667, 0.1572], ["Ga", 0.8333, 0.5, 0.1572], ["Ga", 0.0, 0.8333, 0.1572], ["Ga", 1.0, 0.3333, 0.1572], ["N", 0.0, 0.5, 0.1701], ["N", 0.1667, 0.8333, 0.1701], ["N", 0.0, 0.0, 0.1701], ["N", 0.1667, 0.3333, 0.1701], ["N", 0.3333, 0.6667, 0.1701], ["N", 0.3333, 0.1667, 0.1701], ["N", 0.5, 0.5, 0.1701], ["N", 0.6667, 0.8333, 0.1701], ["N", 0.5, 0.0, 0.1701], ["N", 0.6667, 0.3333, 0.1701], ["N", 0.8333, 0.6667, 0.1701], ["N", 0.8333, 0.1667, 0.1701], ["Ga", 0.0, 0.5, 0.2096], ["Ga", 0.1667, 0.8333, 0.2096], ["Ga", 0.0, 0.0, 0.2096], ["Ga", 0.1667, 0.3333, 0.2096], ["Ga", 0.3333, 0.6667, 0.2096], ["Ga", 0.3333, 0.1667, 0.2096], ["Ga", 0.5, 0.5, 0.2096], ["Ga", 0.6667, 0.8333, 0.2096], ["Ga", 0.5, 0.0, 0.2096], ["Ga", 0.6667, 0.3333, 0.2096], ["Ga", 0.8333, 0.6667, 0.2096], ["Ga", 0.8333, 0.1667, 0.2096], ["N", 0.1667, 0.6667, 0.2225], ["N", 0.3333, 1.0, 0.2225], ["N", 0.1667, 0.1667, 0.2225], ["N", 0.3333, 0.5, 0.2225], ["N", 0.5, 0.8333, 0.2225], ["N", 0.5, 0.3333, 0.2225], ["N", 0.6667, 0.6667, 0.2225], ["N", 0.8333, 1.0, 0.2225], ["N", 0.6667, 0.1667, 0.2225], ["N", 0.8333, 0.5, 0.2225], ["N", 0.0, 0.8333, 0.2225], ["N", 1.0, 0.3333, 0.2225], ["H", 0.3333, 1.0, 0.2431], ["H", 0.1667, 0.1667, 0.2431], ["H", 0.3333, 0.5, 0.2431], ["H", 0.5, 0.8333, 0.2431], ["H", 0.6667, 0.6667, 0.2431], ["H", 0.6667, 0.1667, 0.2431], ["H", 0.8333, 0.5, 0.2431], ["H", 0.0, 0.8333, 0.2431], ["H", 1.0, 0.3333, 0.2431], ["Ge", 0.3647, 0.152, 0.8973], ["O", 0.516, 0.1074, 0.6952], ["O", 0.4225, 0.4233, 0.9659], ["O", 0.0768, 0.8082, 0.7485], ["Ge", 0.0486, 0.4888, 0.6332], ["Ge", 0.1808, 0.7371, 0.6737], ["O", 0.3425, 0.6209, 0.9631], ["O", 0.0358, 0.6502, 0.6965], ["Be", 0.2922, 0.6721, 0.7114], ["O", 0.7224, 0.3517, 0.9661], ["Be", 0.5266, 0.4671, 0.7717], ["O", 0.5279, 0.9657, 0.7416], ["Be", 0.0755, 0.4611, 0.8555], ["O", 0.3975, 0.9223, 0.8241], ["O", 0.3222, 0.0699, 0.7313], ["O", 0.7608, 0.5034, 0.8855], ["O", 0.4318, 0.4577, 0.748], ["O", 0.7507, 0.7724, 0.6509], ["O", 0.5545, 0.6385, 0.6885], ["O", 0.5256, 0.4731, 0.8841], ["Be", 0.3194, 0.4888, 0.6152], ["Ge", 0.2972, 0.2681, 0.8003], ["Be", 0.7045, 0.6405, 0.806], ["Be", 0.714, 0.475, 0.9525], ["Ge", 0.7369, 0.8616, 0.8456], ["O", 0.9486, 0.3365, 0.6501], ["O", 0.6072, 0.5278, 0.5998], ["O", 0.6539, 0.0857, 0.9256], ["O", 0.4663, 0.7977, 0.9203], ["O", 0.2932, 0.1063, 0.6063], ["O", 0.9524, 0.1762, 0.9157], ["O", 0.9947, 0.5191, 0.964], ["O", 0.0099, 0.2988, 0.8565], ["O", 0.0266, 0.0436, 0.7365], ["O", 0.6551, 0.3121, 0.6039], ["Ge", 0.5301, 0.4942, 0.6691], ["O", 0.4585, 0.9662, 0.9641], ["O", 0.6811, 0.5595, 0.8319], ["Be", 0.6269, 0.2031, 0.8673], ["O", 0.0275, 0.5449, 0.871], ["Ge", 0.969, 0.7229, 0.7187], ["O", 0.5476, 0.2392, 0.8897], ["O", 0.7312, 0.841, 0.6018], ["O", 0.7578, 0.7639, 0.8711], ["O", 0.5589, 0.8068, 0.8442], ["O", 0.8213, 0.036, 0.6446], ["Be", 0.141, 0.3323, 0.8407], ["O", 0.492, 0.0084, 0.6017], ["O", 0.5982, 0.4169, 0.9319], ["Ge", 0.6786, 0.5824, 0.8656], ["O", 0.8003, 0.6364, 0.7282], ["Ge", 0.003, 0.1897, 0.9498], ["O", 0.2441, 0.4133, 0.789], ["O", 0.659, 0.5086, 0.645], ["O", 0.5213, 0.1171, 0.7823], ["O", 0.0462, 0.9002, 0.7034], ["O", 0.3042, 0.1321, 0.6714], ["Ge", 0.9291, 0.5342, 0.8978], ["O", 0.995, 0.6644, 0.9206], ["O", 0.8489, 0.0349, 0.8465], ["Ge", 0.2249, 0.9531, 0.6264], ["O", 0.1456, 0.8099, 0.6031], ["Be", 0.4447, 0.3254, 0.9452], ["O", 0.6759, 0.9006, 0.9641], ["O", 0.2073, 0.2466, 0.8319], ["O", 0.1679, 0.8554, 0.964], ["Ge", 0.1419, 0.0999, 0.6634], ["O", 0.6745, 0.5929, 0.7769], ["Ge", 0.5698, 0.9255, 0.9422], ["Be", 0.5605, 0.0183, 0.7703], ["Be", 0.6099, 0.3992, 0.9012], ["O", 0.0268, 0.1141, 0.6869], ["O", 0.2015, 0.4919, 0.8366], ["Be", 0.4451, 0.2085, 0.6854], ["O", 0.284, 0.6038, 0.7374], ["O", 0.9886, 0.0746, 0.6002], ["O", 0.6166, 0.9377, 0.7906], ["Be", 0.2743, 0.5351, 0.8097], ["Ge", 0.6425, 0.0758, 0.6769], ["O", 0.1121, 0.3215, 0.7432], ["Ge", 0.7662, 0.9193, 0.7828], ["Ge", 0.4697, 0.103, 0.8152], ["O", 0.2185, 0.3416, 0.5999], ["O", 0.3207, 0.1227, 0.8183], ["O", 0.2989, 0.8212, 0.7066], ["O", 0.0478, 0.6398, 0.6457], ["Ge", 0.6747, 0.8115, 0.6786], ["O", 0.2864, 0.8835, 0.6524], ["O", 0.8119, 0.168, 0.6895], ["O", 0.874, 0.2264, 0.964], ["Ge", 0.2823, 0.4644, 0.7529], ["Be", 0.4059, 0.4358, 0.9054], ["Be", 0.8669, 0.3712, 0.9551], ["O", 0.5137, 0.3622, 0.6891], ["O", 0.1117, 0.2205, 0.6445], ["Ge", 0.4155, 0.9839, 0.7212], ["Be", 0.1137, 0.2035, 0.6135], ["Be", 0.9476, 0.9803, 0.7066], ["O", 0.3715, 0.1637, 0.9633], ["O", 0.0002, 0.0434, 0.9625], ["Be", 0.2506, 0.1412, 0.8437], ["O", 0.1577, 0.3368, 0.9622], ["O", 0.471, 0.3698, 0.7958], ["Be", 0.3151, 0.4655, 0.9527], ["Be", 0.8353, 0.0113, 0.6143], ["O", 0.7586, 0.1862, 0.8758], ["O", 0.7941, 0.8953, 0.7028], ["O", 0.2242, 0.5421, 0.6307], ["O", 0.9857, 0.5196, 0.6025], ["Ge", 0.3194, 0.9938, 0.9508], ["O", 0.1789, 0.1442, 0.7768], ["Ge", 0.1428, 0.9763, 0.7356], ["O", 0.897, 0.0989, 0.7811], ["O", 0.7648, 0.8129, 0.8114], ["Be", 0.3831, 0.6544, 0.9323], ["O", 0.7834, 0.1326, 0.601], ["O", 0.3919, 0.4896, 0.6485], ["O", 0.6264, 0.1622, 0.6486], ["O", 0.4212, 0.6092, 0.5952], ["O", 0.2506, 0.0956, 0.8714], ["O", 0.8282, 0.6266, 0.9624], ["O", 0.5988, 0.1958, 0.8382], ["Ge", 0.049, 0.1686, 0.7614], ["Be", 0.7439, 0.6855, 0.752], ["O", 0.3493, 0.2784, 0.9168], ["Ge", 0.6426, 0.1478, 0.6146], ["O", 0.5697, 0.8935, 0.675], ["Be", 0.8689, 0.1704, 0.8573], ["Be", 0.305, 0.5587, 0.6576], ["Be", 0.9703, 0.6374, 0.9506], ["O", 0.2563, 0.6234, 0.68], ["Ge", 0.4768, 0.8275, 0.8158], ["Ge", 0.9347, 0.1779, 0.6638], ["Ge", 0.8074, 0.1992, 0.9098], ["Be", 0.6315, 0.4266, 0.6184], ["O", 0.7713, 0.8359, 0.755], ["O", 0.3803, 0.6757, 0.7988], ["O", 0.0802, 0.9502, 0.6429], ["O", 0.8624, 0.374, 0.92], ["O", 0.3284, 0.0032, 0.9163], ["O", 0.8707, 0.6868, 0.6055], ["Be", 0.0058, 0.6756, 0.6151], ["O", 0.3481, 0.5106, 0.9214], ["Ge", 0.7212, 0.689, 0.6201]]}, "definitions": "The barrier for holes is the channel's valence edge less the insulator's, and that for electrons is the insulator's conduction edge less the channel's. By our own rule, the glass's valence edge passes over one filled level for every 20 anions, which in oxides usually puts it 0.2 to 0.7 eV under the highest, and with nitrogen can put it further. Its conduction edge passes over up to as many empty levels that are spread over fewer than ten atoms.", "run_times": ["r²SCAN and HSE06 on the channel's crystal (4 atoms): 11 s on 16 vCPUs (Intel Xeon).", "melt, quench and vibrations of the glass with PET-MAD, 6 runs (125 atoms): 2,132 to 2,856 s each on 4 vCPUs (AMD EPYC).", "r²SCAN relaxation of the glass in the DFT code, 6 runs (125 atoms): 240 to 621 s each on 16 vCPUs (Intel Xeon).", "levels of the glass in the DFT code, once with HSE06 and twice with dielectric-dependent PBE0, 6 runs (125 atoms): 459 to 2,367 s each on 16 vCPUs (Intel Xeon).", "melt and quench of the insulator on the channel with PET-MAD, 10 runs (312 atoms): 1,367 to 1,935 s each on 16 vCPUs (AMD EPYC).", "r²SCAN relaxation of the stack in the DFT code, 10 runs (402 atoms): 409 to 1,261 s each on 16 vCPUs (Intel Xeon)."]}